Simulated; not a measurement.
{"formula": "BaCu2As2", "space_group": "I4/mmm", "property": "electric field gradients and quadrupole couplings", "method": {"name": "r²SCAN", "program": "dft", "known_error": "In our tests on 74 crystals, 83 quadrupole couplings of various elements lay typically 10% from the measured ones, and within 25% four times in five, though small ones can be far off."}, "notes": ["The gradients are for atoms at rest. Vzz is the tensor's principal value of largest size. A coupling is the size of eQVzz/h, for the isotope's tabulated quadrupole moment Q (Stone, IAEA, INDC(NDS)-0833, 2021)."], "caution": "Some of these results are doubtful; see the notes after them.", "structure": {"cell": {"a": 4.186, "c": 11.878}, "sites": [["Ba", "2a", 0, 0, 0], ["Cu", "4d", 0, 0.5, 0.25], ["As", "4e", 0, 0, 0.3571]], "relaxed_in": "r²SCAN", "starting_structure": "a calculated one from the Materials Project"}, "values": {"sites": {"Ba": {"Vzz_1e21_V_per_m2": -0.24, "asymmetry": 0.0, "isotope": "137Ba", "quadrupole_coupling_size_MHz": 1.35, "highest_NQR_line_MHz": 0.677}, "Cu": {"Vzz_1e21_V_per_m2": 0.64, "asymmetry": 0.0, "Vzz_axis": "along c", "isotope": "63Cu", "quadrupole_coupling_size_MHz": 3.39, "highest_NQR_line_MHz": 1.69}, "As": {"Vzz_1e21_V_per_m2": 7.69, "asymmetry": 0.0, "isotope": "75As", "quadrupole_coupling_size_MHz": 57.8, "highest_NQR_line_MHz": 28.9}}}, "ground_state": {"method": "r²SCAN", "program": "dft", "energy_above_hull_meV_per_atom": 8, "magnetic_order": "none"}, "notes_on_the_results": {"notes": ["By Löwdin's projections, Cu's d orbitals hold 9.70 electrons, and dxy + dx²−y² − (dxz + dyz)/2 − dz² is −0.01, with z along the axis of Vzz. These counts move charge from anions to cations, so they compare only between sites with like neighbours, and to about 0.03 electron. A positive imbalance makes Vzz more positive, but uneven p orbitals, which aren't counted, often outweigh it.", "At Ba and As, a coarser mesh of k-points may change the gradient by up to a quarter, or by 0.04 × 10²¹ V/m² where it is small.", "The remaining notes are on the crystal's structure and ground state.", "Learned potentials relaxed some other structures of this formula and put them higher, and DFT didn't calculate them, so one may still be lower."]}, "run_times": {"this_property": ["r²SCAN single point with electric field gradients, 2 runs (5 atoms): 12 s (1,944 k-points) and 22 s (4,000 k-points) on 4 vCPUs (AMD EPYC).", "r²SCAN single point (5 atoms, 800 k-points): 15 s on 4 vCPUs (AMD EPYC).", "Together these used 3.3 vCPU-minutes."]}}